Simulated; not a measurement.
{"material": "amorphous Hf₂Si₂O₅N₂", "defect": "Br in place of O", "method": "These results are calculated by density functional theory, in the hybrid HSE06 unless a key names another functional. The film is modelled by 6 periodic cells, with no surface, which were chosen from 12 for a low energy, a wide gap and few dangling bonds. First the learned potential PET-MAD-S 1.6 quenched them from the melt at about 70 K/ps, with springs to keep hot anions from pairing. r²SCAN then aged each by keeping whichever of over 100 local disturbances lowered it, and r²SCAN+rVV10 relaxed it to zero stress. Plain r²SCAN then relaxed its atoms once more. Each site is a random O atom of a cell. The film only relaxes about the defect, and isn't melted or annealed with it, so an impurity that was there during growth may be bonded otherwise. Our plane-wave PAW DFT code relaxed each charge at fixed volume and spin, first in r²SCAN (500 eV) from distorted starts and from the neighbouring charges' structures, and then in HSE06 (450 eV) from the best of those, at Γ. Spin–orbit coupling and zero-point motion are left out. Charged cells have Kumagai and Oba's correction, and vertical levels that of Gake et al., both in our own code, with the film's dielectric constants from perturbation theory in r²SCAN, at Γ in one to three of its cells.", "known_error": "In our tests, mostly on vacancies, H and main-group guests in oxides and nitrides, a site's thermodynamic level in HSE06 moved by 0.05 eV in VASP at the same structures (root mean square), by 0.2 in a cell four times as large, and by 0.2 with 60% more starts, which moved a mean of six sites by 0.1. Most hardly moved, and a few by 1 eV or more. Those starts moved HSE06's vertical levels by 0.4 eV, and formation energies in both HSE06 and r²SCAN by 0.2, apart from two sites in Si₃N₄. Where we compared them, HSE06's gaps of such cells lay from about 1.5 eV under measured ones (SiO₂ and AlN) to about 1 over (Nb₂O₅), so whether a level near an edge is in a real film's gap isn't settled.", "check_against_measurements": "We found no measured level of an identified defect in an amorphous nitride. In HSE06, eleven vertical levels in amorphous oxides were 0.9 eV from measured absorption, photoemission and detrapping energies (root mean square), which misses our bar of 0.6, though an absorption also has the attraction that these leave out. The error in a change was 1.2 eV, against 2.1 for predicting none. HSE06's thermodynamic levels in two silicate glasses failed against redox potentials in melts: under 80% of pairs were in order, and changes were worse than predicting none. A melt compensates each charge and these cells don't, and the errors follow the defect's charge, by about 1 eV for each unit.", "warnings": [], "definitions": "A level is the Fermi level at which two relaxed charges are equal in energy, whatever barrier lies between them. A vertical level keeps the atoms of its first charge, and has no attraction between electron and hole. Each method's edges are its own highest filled and lowest empty levels of the same cell with nothing added. They can be tail states, and they and the film's own traps can lie on the miscoordinated atoms that a fast quench leaves. U is the level at which a charge gains an electron less that at which it loses one. It is given only at sites where every carrier is on or beside the defect, so its mean needn't be the difference of the mean levels. A carrier counts as spread if under about half of it lies in a sphere of 15 atoms' volume. So small a cell can't hold a shallow, hydrogen-like state. A state with no unpaired electron is spin-restricted. Each method has its own state of each charge, which is the lowest that it found, except that one with a spread carrier has to be 0.7 eV lower to count, and one with a carrier trapped elsewhere 0.5 eV. Charges that weren't tried can be lower, as the film itself can trap further carriers. A bond is any contact within 0.45 Å of the covalent radii's sum that no third atom bridges at over 80°. Formation energies have the Fermi level at the method's own valence edge, and exchange atoms with solid Br₂ and O₂ molecules. They leave out what the glass itself gained, where undoing the defect shows a gain.", "charges_tried": ["+1", "0", "−1"], "sites": 6, "levels": [{"charges": "+1/0", "above_valence_edge_in_hse06_ev": {"mean": 3.22, "standard_deviation": 0.28, "sites": 6}, "below_conduction_edge_in_hse06_ev": {"mean": 1.17, "standard_deviation": 0.35, "sites": 6}, "above_valence_edge_by_site_in_hse06_ev": [3.09, 3.04, 2.84, 3.43, 3.31, 3.62], "above_valence_edge_where_all_carriers_are_on_or_beside_the_defect_in_hse06_ev": {"mean": 3.04, "sites": 1}, "above_valence_edge_in_r2scan_ev": {"mean": 2.55, "standard_deviation": 0.26, "sites": 6}, "notes_on_hse06": ["At 5 of the 6 sites a carrier lies mainly on the film's atoms beyond the defect's first neighbours at charge 0, in a trap that the film has anyway or that the defect made.", "At 1 of the 6 sites the spin changes on the atoms beside the Br, and hardly on the Br itself."]}, {"charges": "0/−1", "above_valence_edge_in_hse06_ev": {"mean": 3.29, "standard_deviation": 0.57, "sites": 6}, "below_conduction_edge_in_hse06_ev": {"mean": 1.1, "standard_deviation": 0.68, "sites": 6}, "above_valence_edge_by_site_in_hse06_ev": [2.23, 3.48, 3.68, 3.61, 3.7, 3.03], "above_valence_edge_where_all_carriers_are_on_or_beside_the_defect_in_hse06_ev": {"mean": 3.48, "sites": 1}, "above_valence_edge_in_r2scan_ev": {"mean": 2.69, "standard_deviation": 0.52, "sites": 6}, "notes_on_hse06": ["At 5 of the 6 sites a carrier lies mainly on the film's atoms beyond the defect's first neighbours at charge 0 and −1, in a trap that the film has anyway or that the defect made.", "At 1 of the 6 sites the spin changes on the atoms beside the Br, and hardly on the Br itself."]}, {"charges": "+1/−1", "above_valence_edge_in_hse06_ev": {"mean": 3.25, "standard_deviation": 0.31, "sites": 6}, "below_conduction_edge_in_hse06_ev": {"mean": 1.13, "standard_deviation": 0.43, "sites": 6}, "above_valence_edge_by_site_in_hse06_ev": [2.66, 3.26, 3.26, 3.52, 3.51, 3.32], "above_valence_edge_where_all_carriers_are_on_or_beside_the_defect_in_hse06_ev": {"mean": 3.26, "sites": 1}, "above_valence_edge_in_r2scan_ev": {"mean": 2.62, "standard_deviation": 0.27, "sites": 6}, "notes_on_hse06": ["At 5 of the 6 sites a carrier lies mainly on the film's atoms beyond the defect's first neighbours at charge −1, in a trap that the film has anyway or that the defect made."]}], "vertical_levels": [{"from_charge": "0", "to_charge": "+1", "above_valence_edge_in_hse06_ev": {"mean": 1.91, "sites": 1}, "below_conduction_edge_in_hse06_ev": {"mean": 2.27, "sites": 1}, "above_valence_edge_by_site_in_hse06_ev": [null, 1.91, null, null, null, null], "notes_on_hse06": ["At 5 of the 6 sites there is no value, as a carrier lay away from the defect, the orbital nearest the gap wasn't the defect's, the changed state wasn't found on it, or a calculation failed. The mean leaves such sites out."]}, {"from_charge": "0", "to_charge": "−1", "above_valence_edge_in_hse06_ev": {"mean": 4.29, "sites": 1}, "below_conduction_edge_in_hse06_ev": {"mean": -0.11, "sites": 1}, "above_valence_edge_by_site_in_hse06_ev": [null, 4.29, null, null, null, null], "notes_on_hse06": ["At 5 of the 6 sites there is no value, as a carrier lay away from the defect, the orbital nearest the gap wasn't the defect's, the changed state wasn't found on it, or a calculation failed. The mean leaves such sites out.", "At 1 of the 6 sites it lies within the conduction band."]}, {"from_charge": "−1", "to_charge": "0", "above_valence_edge_in_hse06_ev": {"mean": 2.62, "sites": 1}, "below_conduction_edge_in_hse06_ev": {"mean": 1.56, "sites": 1}, "above_valence_edge_by_site_in_hse06_ev": [null, 2.62, null, null, null, null], "notes_on_hse06": ["At 5 of the 6 sites there is no value, as a carrier lay away from the defect, the orbital nearest the gap wasn't the defect's, the changed state wasn't found on it, or a calculation failed. The mean leaves such sites out."]}], "u_by_charge_in_hse06_ev": {"0": {"mean": 0.43, "sites": 1}}, "states_in_hse06": [{"charge": "+1", "sites_where_it_is_the_lowest_of_the_charges_tried_somewhere_in_the_gap": 6, "sites_by_unpaired_electrons": {"0": 6}, "bonds_of_the_added_Br": {"Hf": {"mean_number": 2.2, "mean_length_angstrom": 2.83}, "Si": {"mean_number": 0.7, "mean_length_angstrom": 2.37}}, "formation_energy_in_r2scan_ev": {"mean": 2.65, "standard_deviation": 1.19, "sites": 6}}, {"charge": "0", "sites_by_where_its_carriers_lie": {"some trapped elsewhere in the film": 5, "on or beside the defect": 1}, "sites_where_it_is_the_lowest_of_the_charges_tried_somewhere_in_the_gap": 4, "sites_by_unpaired_electrons": {"1": 6}, "sites_by_element_with_most_spin": {"Hf": 5, "Si": 1}, "the_guests_spin_and_bonds_are_of": "the 1 of these sites with no carrier elsewhere", "spin_on_the_added_Br_where_the_state_has_unpaired_electrons": {"mean": 0.01, "sites": 1}, "bonds_of_the_added_Br": {"Hf": {"mean_number": 4.0, "mean_length_angstrom": 3.01}}, "formation_energy_in_r2scan_ev": {"mean": 5.2, "standard_deviation": 1.37, "sites": 6}}, {"charge": "−1", "sites_by_where_its_carriers_lie": {"some trapped elsewhere in the film": 5, "on or beside the defect": 1}, "sites_where_it_is_the_lowest_of_the_charges_tried_somewhere_in_the_gap": 6, "sites_by_unpaired_electrons": {"0": 6}, "the_guests_spin_and_bonds_are_of": "the 1 of these sites with no carrier elsewhere", "bonds_of_the_added_Br": {"Hf": {"mean_number": 4.0, "mean_length_angstrom": 2.99}}, "formation_energy_in_r2scan_ev": {"mean": 7.89, "standard_deviation": 1.13, "sites": 6}}], "film": {"cells": 6, "atoms_in_a_cell": {"Hf": 20, "N": 20, "O": 50, "Si": 20}, "atoms_of_all_its_cells_by_number_of_bonds_in_r2scan": {"Hf": {"4": 2, "5": 24, "6": 61, "7": 29, "8": 3, "9": 1}, "N": {"3": 69, "4": 50, "5": 1}, "O": {"2": 114, "3": 172, "4": 14}, "Si": {"4": 116, "5": 4}}, "density_in_r2scan_rvv10_g_per_cm3": 6.23, "static_dielectric_constant_in_r2scan": 11.96, "electronic_dielectric_constant_in_r2scan": 3.82, "gap_in_hse06_ev": 4.39, "gap_in_r2scan_ev": 3.43, "cells_found_to_trap_one_hole_stably_with_nothing_added_in_hse06": "6 of 6", "level_of_that_hole_above_valence_edge_in_hse06_ev": {"mean": 0.72, "standard_deviation": 0.17, "sites": 6}, "cells_found_to_trap_one_electron_stably_with_nothing_added_in_hse06": "6 of 6", "level_of_that_electron_above_valence_edge_in_hse06_ev": {"mean": 3.81, "standard_deviation": 0.25, "sites": 6}}, "run_times": ["a batch of r²SCAN relaxations in our DFT code, 80 runs (110 atoms): 11 to 779 s each on 16 vCPUs (AMD EPYC, Intel Xeon).", "a batch of HSE06 relaxations in our DFT code, 34 runs (2 to 110 atoms): 22 to 986 s each on 16 vCPUs (AMD EPYC).", "a batch of HSE06 single points in our DFT code, 2 runs (110 atoms): 156 to 157 s each on 16 vCPUs (AMD EPYC)."]}